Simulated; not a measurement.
{"formula": "SiP2O7", "space_group": "P2_1/c", "property": "electronic permittivity and Born charges", "method": {"name": "HSE06 perturbation theory, with the ions held, on the structure from r²SCAN", "program": "dft", "known_error": "In our tests of HSE06 on 19 crystals without moments, the electronic permittivity was typically 2% from the measured one, and at worst 35% too low."}, "notes": ["The indices and the reflectance, at normal incidence, hold well below the gap and above the vibrations, and the polarisability is by Clausius and Mossotti's relation. A single permittivity is a mean over directions, and the single index and the reflectance follow from the mean electronic permittivity. The principal indices are listed lowest first, and the birefringence is their spread.", "Tensors have x along a and y in the plane of a and b, and a Born tensor is that of the atom at its site's listed position, with a row for each direction of the field. An element's sites are numbered in the structure's order.", "The structure's stability wasn't tested in HSE06.", "The remaining notes are on the crystal's structure and ground state.", "The gap in r²SCAN is typically 20 to 30% too narrow, by our tests."], "caution": "The crystal's structure or ground state is in some doubt; see the notes after the results.", "structure": {"cell": {"a": 4.307, "b": 7.156, "c": 6.294, "beta": 103.78}, "sites": [["Si", "2a", 0, 0, 0], ["P", "4e", 0.3871, 0.1117, 0.6833], ["O", "2d", 0.5, 0, 0.5], ["O", "4e", 0.1495, 0.5107, 0.2626], ["O", "4e", 0.2359, 0.207, 0.0913], ["O", "4e", 0.3102, 0.6433, 0.639]], "relaxed_in": "r²SCAN", "starting_structure": "a calculated one from the Materials Project"}, "values": {"electronic_permittivity": 2.87, "refractive_index": 1.69, "principal_refractive_indices": [1.686, 1.691, 1.703], "birefringence": 0.017, "reflectance_below_the_gap": 0.066, "electronic_polarisability_Å3_per_formula_unit": 8.63, "electronic_permittivity_tensor": [[2.86, 0, -0.03], [0, 2.86, 0], [-0.03, 0, 2.88]], "born_charges_e": [{"site": "Si", "mean": 4.44, "tensor": [[4.7, 0.05, -0.12], [0.82, 4.29, 0.01], [0.42, -0.1, 4.33]]}, {"site": "P", "mean": 4.05, "tensor": [[3.93, -0.25, -0.13], [-0.57, 4.03, -0.03], [-0.42, -0.04, 4.18]]}, {"site": "O1", "mean": -1.97, "tensor": [[-1.61, 0.74, 0.96], [0.8, -1.73, -1.02], [1.08, -1.1, -2.58]]}, {"site": "O2", "mean": -1.73, "tensor": [[-2.07, 0.41, 0.64], [0.39, -1.35, -0.2], [0.64, -0.3, -1.77]]}, {"site": "O3", "mean": -1.82, "tensor": [[-1.41, -0.65, -0.23], [-0.71, -2.64, -0.66], [-0.22, -0.6, -1.41]]}, {"site": "O4", "mean": -1.73, "tensor": [[-1.99, -0.25, -0.7], [-0.21, -1.32, -0.17], [-0.74, -0.17, -1.87]]}]}, "ground_state": {"method": "r²SCAN", "program": "dft", "energy_above_hull_meV_per_atom": 63, "magnetic_order": "none"}, "notes_on_the_results": {"notes": ["The remaining notes are on the crystal's structure and ground state.", "The crystal lies 63 meV per atom above another structure of this formula, a measured one (COD 8103663) in space group P2_1/c too but with its atoms arranged differently."]}, "run_times": {"this_property": ["HSE06 single point (20 atoms, 12 k-points): 9 s on 16 vCPUs (Intel Xeon).", "HSE06 DFPT permittivity and Born charges with their ground state (20 atoms, 12 k-points, further k-points of its own for the field's response): 46 s on 16 vCPUs (Intel Xeon).", "Together these used 15 vCPU-minutes."]}}